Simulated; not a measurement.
{"formula": "C16H11ClN2OS2", "space_group": "P-1", "property": "refractive index and optical absorption", "method": {"name": "r²SCAN+rVV10 by independent particles, moved to HSE06's gap, without excitons, local fields, phonons or spin–orbit coupling", "program": "dft", "known_error": "In our tests on three crystals of molecules or rare-gas atoms the refractive index was 6 to 9% too high, partly because their relaxed cells are denser than the measured ones."}, "notes": ["Local fields, which are strong in a molecule or a molecular ion, would lower the index most along its bonds, and can halve the birefringence, though they hardly changed a carbonate's.", "The onsets rest on HSE06's gap, which is too narrow in such crystals, and leave out excitons, which lower a real edge and so take back much of that error, or reverse it. In our two tests, that gap lay 0.3 and 0.4 eV above the measured edge of absorption.", "The remaining notes are on the crystal's structure and ground state.", "In a crystal of molecules, the gap in r²SCAN+rVV10 was typically 35 to 45% narrower than by G₀W₀ in our tests."], "structure": {"cell": {"a": 7.981, "b": 8.812, "c": 12.142, "alpha": 104.5, "beta": 93.13, "gamma": 113.71}, "sites": [["C", "2i", 0.0367, 0.3267, 0.2898], ["C", "2i", 0.0426, 0.1847, 0.2111], ["C", "2i", 0.1668, 0.2174, 0.5551], ["C", "2i", 0.1716, 0.2896, 0.6714], ["C", "2i", 0.2019, 0.458, 0.357], ["C", "2i", 0.2112, 0.1753, 0.1986], ["C", "2i", 0.2188, 0.0268, 0.11], ["C", "2i", 0.2413, 0.7175, 0.0653], ["C", "2i", 0.2549, 0.1097, 0.5211], ["C", "2i", 0.2531, 0.4755, 0.9332], ["C", "2i", 0.2601, 0.2489, 0.7546], ["C", "2i", 0.2636, 0.3106, 0.8799], ["C", "2i", 0.3448, 0.0704, 0.6038], ["C", "2i", 0.3438, 0.1367, 0.7197], ["C", "2i", 0.371, 0.45, 0.348], ["C", "2i", 0.3749, 0.3086, 0.2682], ["H", "2i", 0.0856, 0.9181, 0.8424], ["H", "2i", 0.0939, 0.6643, 0.7029], ["H", "2i", 0.0937, 0.2448, 0.4905], ["H", "2i", 0.1036, 0.3737, 0.6975], ["H", "2i", 0.097, 0.9606, 0.0417], ["H", "2i", 0.252, 0.0555, 0.4301], ["H", "2i", 0.3434, 0.0677, 0.0715], ["H", "2i", 0.4087, 0.1037, 0.785], ["H", "2i", 0.4146, 0.9875, 0.5782], ["H", "2i", 0.4975, 0.5542, 0.4016], ["H", "2i", 0.5073, 0.3042, 0.2582], ["O", "2i", 0.2794, 0.228, 0.9445], ["N", "2i", 0.2568, 0.7357, 0.9606], ["N", "2i", 0.2629, 0.5969, 0.8867], ["S", "2i", 0.2225, 0.8672, 0.1806], ["S", "2i", 0.2365, 0.5258, 0.0789], ["Cl", "2i", 0.2007, 0.6391, 0.4552]], "relaxed_in": "r²SCAN+rVV10", "starting_structure": "a measured one from the Crystallography Open Database"}, "values": {"refractive_index_at_long_wavelengths": 1.88, "electronic_permittivity": 3.55, "refractive_index_at_589_nm": 1.97, "refractive_index_at_589_nm_by_polarisation": {"at 38° from a": 1.7, "at 29° from c": 1.92, "at 41° from b": 2.25}, "birefringence_at_long_wavelengths": 0.442, "birefringence_at_589_nm": 0.55, "abbe_number": 11, "onset_of_direct_absorption_at_1_per_μm_eV": 3.18, "onset_above_band_gap_eV": 0.04, "onset_of_direct_absorption_at_10_per_μm_eV": 3.33, "direct_absorption_at_589_nm_per_μm": 0, "efficiency_of_an_ideal_solar_cell_0.5_μm_thick_by_direct_absorption_percent": 2.8}, "ground_state": {"method": "r²SCAN+rVV10", "program": "dft", "energy_above_hull_meV_per_atom": 301, "magnetic_order": "none"}, "notes_on_the_results": {"notes": ["Every transition is moved up by 0.77 eV, which makes the least direct gap 3.18 eV, as in HSE06. The band gap in HSE06 is 3.14 eV, and without phonons nothing is absorbed between the two.", "The transition across r²SCAN+rVV10's least direct gap, at Γ, is forbidden or nearly so: its Kane energy 2|p|²/m is under 0.01 eV. The first transition at that point whose mean Kane energy is 1 eV or more lies 0.30 eV higher.", "Some polarisation reaches 1 per μm at 3.18 eV, and at 3.48 eV all of them do, a spread of 0.30 eV. The first polarisation lies at 17° from b and the last at 37° from c, 72° apart.", "Up to 10 eV, the mean ε₂, smoothed by 0.1 eV, has 5 peaks, of which the lowest in energy and the most prominent are 3.5 at 3.5 eV, 1.2 at 4.2 eV, 4.8 at 5.4 eV and 5.0 at 5.9 eV.", "Sunlight (AM1.5G) offers 1.2 mA/cm² above the band gap of 3.14 eV, of which a film 500 nm thick on a mirror, with no reflection at its front, absorbs 1.1. With only the radiative loss of a perfect absorber with that gap, a film's efficiency would be 2.8%.", "The remaining notes are on the crystal's structure and ground state.", "Its volume ends 7% smaller than in the measured structure from which it began. The calculation leaves out thermal and zero-point expansion."]}, "run_times": {"this_property": ["HSE06 single point with band energies (66 atoms, 12 k-points, bands at 7 k-points): 1.8 min on 32 vCPUs (Intel Xeon).", "r²SCAN+rVV10 single point with independent-particle optics (66 atoms, 24 k-points, 282 bands, k·p interpolation between the k-points): 1.7 min on 16 vCPUs (Intel Xeon).", "r²SCAN+rVV10 single point with independent-particle optics (66 atoms, 24 k-points, 1 k-point for the optics, 88 empty bands): 45 s on 16 vCPUs (AMD EPYC).", "Together these used 97 vCPU-minutes."]}}